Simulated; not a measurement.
{"formula": "K3TaF8", "space_group": "P6_3mc", "property": "Pockels effect", "method": {"name": "r²SCAN perturbation theory for χ⁽²⁾, the Raman tensors, the Born charges and the vibrations at Γ, in a clamped cell at 0 K and at low optical frequency", "program": "The DFT code, with our own scripts for combining those by Veithen, Gonze and Ghosez's formula", "known_error": "In our tests on ten bulk crystals with gaps over 1.5 eV in r²SCAN, a main entry was typically 16% from the measured one and 0.6 to 1.3 times it, but three or four times off against films of AlN and GaN, and other entries were rougher."}, "notes": ["r is in Voigt's notation, with x along a and z along c. Symmetry gives the entries that aren't listed, and all change sign in the inverted crystal.", "Each largest value is over all polarisations of the light and directions of the field. The field's sense, which isn't given, is the one that makes r positive, and its parts' signs follow that.", "A field E changes the refractive index n by −n³rE/2.", "The values leave out spin–orbit coupling.", "The remaining notes are on the crystal's structure and ground state.", "The gap of a halide in r²SCAN is typically 25 to 35% too narrow, by our tests."], "values": {"largest_r_pm_per_V": 0.18, "largest_n3r_pm_per_V": 0.56, "largest_n3r_over_the_permittivity_along_the_field_pm_per_V": 0.09, "of_the_largest_r": {"light_polarised": "along c", "field": "along c", "electrons_part_pm_per_V": 0.2, "ions_part_pm_per_V": -0.02, "clamped_permittivity_along_the_field": 6.06, "vibrations_that_give_most": [{"frequency_cm-1": 312, "part_pm_per_V": -0.44, "kinetic_energy": "91% on F"}, {"frequency_cm-1": 282, "part_pm_per_V": 0.3, "kinetic_energy": "80% on F and 20% on Ta"}, {"frequency_cm-1": 175, "part_pm_per_V": 0.17, "kinetic_energy": "82% on K and 18% on F"}]}, "r_pm_per_V": {"r33": -0.18, "r51": -0.08, "r13": 0.04}, "electrons_parts_pm_per_V": {"r33": -0.2, "r51": 0.06, "r13": 0.06}, "ions_parts_pm_per_V": {"r33": 0.02, "r51": -0.14, "r13": -0.02}, "refractive_indices_for_light_polarised": {"across c": 1.459, "along c": 1.464}}, "structure": {"cell": {"a": 8.227, "c": 6.242}, "sites": [["K", "6c", 0.1542, 0.8458, 0], ["Ta", "2b", "1/3", "2/3", 0.4953], ["F", "2a", 0, 0, 0.258], ["F", "2b", "1/3", "2/3", 0.8099], ["F", "6c", 0.2008, 0.7992, 0.5733], ["F", "6c", 0.438, 0.562, 0.2889]], "relaxed_in": "r²SCAN", "starting_structure": "a measured one from the Crystallography Open Database"}, "ground_state": {"method": "r²SCAN", "program": "dft", "energy_above_hull_meV_per_atom": 0, "magnetic_order": "none"}, "notes_on_the_results": {"notes": ["The electrons' response keeps r²SCAN's own gap, which is about 4.4 eV on its k-mesh, though a mesh can miss the band edges. The cell is clamped, as above its acoustic resonances, so the part that a piezoelectric strain adds is left out.", "The product n³r is largest for about the same light and field as r.", "The ratio of n³r to the clamped permittivity along the field is largest for about the same light and field as r."]}, "run_times": {"this_property": ["r²SCAN DFPT Raman tensors and χ⁽²⁾ with their ground state (24 atoms, 12 k-points, 36-point k-mesh for the density and further k-points of its own for the field's response): 52 s on 16 vCPUs (AMD EPYC).", "r²SCAN DFPT Γ-point phonons, permittivity and Born charges with their ground state (24 atoms, 36 k-points, further k-points of its own for the field's response): 41 s on 16 vCPUs (AMD EPYC).", "Together these used 25 vCPU-minutes."]}}